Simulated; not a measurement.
{"formula": "CaCuP2O7", "space_group": "P2_1/c", "property": "a calculation that gave no result", "of": {"calculation": "magnetocrystalline anisotropy", "settings": {"functional": "r2SCAN", "self-consistent": false}}, "method": {"name": "magnetocrystalline anisotropy, for the crystal as relaxed in r²SCAN+U (U = 3 eV on Cu)", "program": "dft"}, "notes": ["The remaining notes are on the crystal's structure and ground state.", "In our tests on ten oxides and oxychlorides of divalent Cu, the gap in r²SCAN with a U missed measured ones by 0.4 eV on average, and was from 1.0 too narrow to 0.4 too wide.", "r²SCAN+U can choose the wrong magnetic order, or give one to a crystal that really has none."], "caution": "The crystal's structure or ground state is in some doubt; see the notes after the results.", "structure": {"cell": {"a": 5.225, "b": 8.044, "c": 13.274, "beta": 111.66}, "sites": [["Ca", "4e", 0.013, 0.179, 0.2245], ["Cu", "4e", 0.3134, 0.6402, 0.6105], ["P", "4e", 0.3267, 0.2017, 0.0154], ["P", "4e", 0.4121, 0.0275, 0.6647], ["O", "4e", 0.1151, 0.1861, 0.9025], ["O", "4e", 0.1802, 0.0434, 0.7064], ["O", "4e", 0.2511, 0.1026, 0.0996], ["O", "4e", 0.3112, 0.1056, 0.5461], ["O", "4e", 0.3286, 0.6225, 0.7657], ["O", "4e", 0.3739, 0.6655, 0.4715], ["O", "4e", 0.4981, 0.6497, 0.1548]], "relaxed_in": "r²SCAN+U (U = 3 eV on Cu)", "starting_structure": "a measured one from the Crystallography Open Database"}, "ground_state": {"method": "r²SCAN+U", "program": "dft", "energy_above_hull_meV_per_atom": 0, "magnetic_order": "antiferromagnetic", "kind_of_order_is_decided_in_this_method": false}, "notes_on_the_results": {"notes": ["The anisotropy is not settled, since second variation couldn't be solved, and self-consistent runs alone aren't made for an order of so low a symmetry. The finest k-mesh has 24 points, with a smearing of 0.05 eV.", "The remaining notes are on the crystal's structure and ground state.", "The magnetic order is undecided, since the lowest states are too close to rank with confidence.", "The gap depends on the order: in r²SCAN+U and on the same k-points, another state, with a net moment of 0.5 μB per formula unit, has a gap that is 0.08 eV narrower."]}, "run_times": {"this_calculation": ["r²SCAN single point with force-theorem magnetic anisotropy, stopped by an error (44 atoms, 24 k-points, spin-polarised): 1.8 min on 16 vCPUs (AMD EPYC).", "r²SCAN single point (44 atoms, 24 k-points, spin-polarised): 44 s on 16 vCPUs (AMD EPYC).", "pymatgen, Ewald sums of magnetic dipoles: 1 s on 4 vCPUs (Intel Xeon).", "Together these used 41 vCPU-minutes."]}}